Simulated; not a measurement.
{"material": "amorphous SiO₂/largely crystalline HfO₂ with an oxide layer of P", "family": "dipole layers between amorphous silica and largely crystalline hafnia", "design": {"dopant": "P", "codopant": null, "share": 50}, "added_cations_1e14_per_cm2": {"P": 7.26}, "method": "Learned potentials made this structure. NEP89 quenched the two films, and PET-MAD relaxed them, and then, with every mass set to 25 u, melted the middle of the stack at 5000 K, held it at 3200 K for 4.5 ps, cooled it to 1400 K in 9 ps and then to 100 K, and relaxed it. r²SCAN at 500 eV (PAW, Γ point, dipole correction) then relaxed it for up to 12 steps, towards 0.12 eV/Å. Atoms tagged 0 stayed where the potentials put them, and those tagged 2 moved as one body. The undoped stacks' and crystalline oxides' values were calculated beforehand in the DFT code, with the same PAW files. A threshold shift is the vacuum step of a blank, which is the same stack with a layer of HfO₂, less this stack's. In trials with P alone, no chain of bonds joined the silica to the hafnia in 3 of 16 cells. The shift of such a cell is that of two separate faces with the oxide between them, and not of a bonded gate stack.", "check_against_measurements": "This method missed its check: for six elements, differences between mean shifts were 0.32 V off, where 0.25 was allowed and predicting no change gives 0.44. That supports a large change's direction, and not its size. The other quantities are unchecked. No measured shift was compared for P.", "limits": "There is no silicon channel, gate metal or fixed charge, and the layer was put at the interface by hand. The potentials have no explicit long-range electrostatics. PET-MAD's energies favour large dipoles more than r²SCAN's do, so it probably exaggerates differences between layers. The slab's free faces can set its gap. The melt's height is fixed by an assumed volume for each oxide, which the added thickness mostly repeats.", "note": "This is one small glass. Its step scatters from glass to glass by 0.6 to 1.2 V, depending on the layer, so only the mean of many is a prediction. A state's shares are as the DFT code divides it among the atoms, and another division would give other shares.", "zero_of_the_shifts": "The blank only adds HfO₂ to HfO₂, which should shift nothing, yet its vacuum step lies 0.26 ± 0.05 V from that of the stack with no layer, for an unknown cause. So the zero of these shifts is unsure by about that much, and those from the blank were mostly more negative than the measured ones.", "threshold_shift_of_all_cells_V": {"mean": -0.386, "standard_error": 0.126, "cells": 123, "mean_from_the_stack_with_no_layer": -0.117}, "r2SCAN": {"vacuum_step_hafnia_less_silica_eV": -1.241, "slab_gap_eV": 4.087, "highest_filled_state_shares": {"Si": 0.0, "O": 0.93, "Hf": 0.01, "P": 0.05}, "lowest_empty_state_shares": {"Si": 0.0, "O": 0.39, "Hf": 0.61, "P": 0.0}, "threshold_shift_V": -0.554, "largest_force_left_eV_per_angstrom": 0.08, "dopants": {"P": {"effective_coordination_number": 3.84, "oxygen_bond_angstrom": 1.532, "share_of_its_oxygens_on_Si": 0.21, "share_of_its_oxygens_on_Hf": 0.55}}, "Si_O_Si_bridges": 45, "oxygens_on_one_Si": 6, "O_O_bonds": 0}, "structure_from_the_learned_potentials": {"cell_angstrom": [10.5, 10.5, 30.0], "elements": "Si O O Si O O Si O O O O O O O O O O O Si Si O Si O O O O Si Si O O Si O O Si Si O Si O Si Si O O O O Si Si O O O O O O O Si Si O O O Si Si Si O O Si O O O Si O O O Si O O O O Hf O O O O Hf O O O O Hf O O O O O O Hf O Hf O O Hf O O O O Hf Hf Hf Hf Hf O Hf Hf Hf Hf O Hf Hf Hf O Hf O O O O Hf O Hf O O O O O O O O O O Hf O O Hf O Hf O O P O O P P O O P O P O O O O O O O P P O O O O P O O O O", "tags": "0010011010001101100100001001101110110010011110000110110111001001011101011112112111121122221212222122122211212111212211221112211122121222112221121111111111111111111111111111", "positions_angstrom": [[9.808, 4.388, 5.902], [6.827, 3.411, 7.695], [9.712, 6.237, 11.771], [0.954, 9.727, 6.349], [6.502, 7.398, 5.353], [6.245, 4.652, 9.942], [3.031, 4.533, 9.144], [2.878, 5.903, 8.258], [8.489, 7.435, 9.704], [0.759, 0.532, 5.363], [5.803, 4.938, 5.905], [9.678, 7.114, 7.357], [5.757, 5.843, 12.17], [3.272, 2.177, 11.272], [9.866, 4.404, 7.516], [3.128, 8.432, 9.1], [0.781, 0.872, 10.493], [4.779, 7.23, 7.19], [6.358, 0.833, 6.337], [10.024, 10.344, 10.67], [8.28, 4.0, 5.507], [10.03, 7.358, 5.794], [0.396, 3.266, 5.409], [7.738, 0.859, 7.236], [8.006, 4.323, 12.417], [0.888, 8.255, 5.668], [6.811, 3.658, 6.099], [9.924, 7.196, 10.468], [5.032, 9.417, 10.606], [4.859, 0.7, 7.053], [0.054, 4.67, 9.006], [4.997, 6.883, 9.735], [5.501, 3.316, 12.483], [3.263, 0.778, 7.487], [5.82, 3.415, 8.992], [3.652, 4.918, 10.628], [3.914, 7.117, 8.533], [10.159, 9.804, 7.371], [4.905, 2.157, 11.511], [6.037, 6.415, 6.548], [4.265, 3.652, 8.514], [0.153, 3.785, 12.581], [5.708, 2.167, 10.066], [1.529, 3.924, 9.109], [5.156, 5.606, 10.684], [0.844, 1.93, 6.214], [7.196, 6.24, 7.707], [6.655, 10.052, 5.356], [10.175, 5.834, 5.227], [2.712, 10.088, 11.384], [0.319, 6.239, 9.471], [2.39, 1.992, 6.777], [1.05, 8.032, 15.202], [3.536, 9.707, 10.018], [7.415, 8.677, 5.75], [10.43, 8.739, 10.724], [9.584, 4.107, 10.205], [3.36, 0.554, 9.095], [9.21, 0.554, 7.883], [8.287, 7.394, 8.125], [2.054, 1.094, 11.501], [6.299, 2.237, 5.492], [8.869, 8.301, 5.106], [5.558, 9.775, 12.086], [10.222, 1.77, 7.414], [9.287, 0.288, 12.048], [5.154, 0.806, 12.369], [6.479, 4.56, 12.906], [7.6, 8.695, 7.392], [9.025, 0.247, 9.454], [2.43, 9.941, 7.017], [9.472, 4.606, 11.777], [4.913, 7.722, 18.81], [6.252, 5.097, 17.068], [6.238, 5.401, 21.176], [6.278, 9.014, 24.883], [5.829, 9.341, 19.496], [6.237, 8.053, 20.997], [2.78, 9.016, 24.885], [6.092, 2.714, 20.246], [9.987, 2.202, 14.477], [6.491, 4.576, 19.324], [6.398, 0.256, 21.145], [4.525, 6.611, 22.88], [9.73, 7.906, 20.891], [2.679, 0.333, 21.276], [4.523, 2.613, 24.457], [9.776, 6.575, 24.842], [1.027, 9.335, 23.072], [2.777, 3.761, 24.894], [1.77, 3.365, 14.458], [6.274, 1.32, 24.828], [4.46, 5.245, 19.043], [2.777, 10.45, 23.351], [1.019, 1.365, 22.872], [6.279, 10.451, 23.355], [4.523, 1.36, 22.871], [0.492, 3.516, 19.623], [9.778, 10.455, 23.358], [9.778, 9.018, 24.889], [8.398, 0.982, 18.932], [4.528, 9.333, 23.066], [8.027, 1.364, 22.875], [4.528, 7.867, 24.461], [1.059, 1.44, 20.796], [8.017, 7.034, 20.842], [1.024, 2.613, 24.462], [4.597, 6.508, 17.096], [6.272, 3.762, 24.884], [1.145, 7.281, 20.635], [8.014, 1.585, 20.812], [6.585, 1.465, 15.339], [8.03, 7.867, 24.462], [4.585, 0.305, 19.187], [6.275, 5.201, 23.36], [2.775, 5.202, 23.367], [4.428, 1.502, 20.722], [9.757, 0.39, 21.204], [1.027, 7.869, 24.466], [9.775, 1.322, 24.832], [4.794, 2.274, 15.481], [5.219, 7.694, 15.531], [1.686, 9.842, 16.924], [9.777, 5.205, 23.368], [8.03, 6.613, 22.879], [3.217, 3.384, 15.853], [7.545, 9.218, 18.446], [7.718, 6.093, 19.175], [8.028, 4.087, 23.074], [8.031, 9.336, 23.069], [2.82, 2.714, 20.502], [2.777, 6.574, 24.838], [2.889, 5.396, 21.231], [2.773, 1.32, 24.822], [1.026, 4.088, 23.08], [6.28, 6.571, 24.832], [2.477, 4.392, 19.347], [9.721, 5.294, 21.079], [4.522, 4.084, 23.069], [8.025, 2.615, 24.461], [9.774, 3.764, 24.894], [4.426, 6.737, 20.739], [3.708, 5.228, 15.955], [1.023, 6.616, 22.884], [0.786, 9.888, 18.206], [2.677, 3.307, 17.701], [1.369, 6.008, 19.178], [2.129, 8.539, 16.02], [7.268, 4.655, 15.889], [5.611, 10.137, 15.282], [7.772, 0.412, 16.616], [4.796, 8.972, 14.832], [0.98, 0.735, 18.858], [8.368, 10.391, 17.879], [8.483, 5.453, 15.83], [3.28, 9.287, 15.131], [1.36, 1.534, 12.899], [7.518, 1.086, 13.615], [9.81, 9.852, 17.592], [7.4, 3.133, 16.141], [6.392, 4.741, 14.525], [0.601, 2.708, 13.686], [8.245, 10.296, 13.122], [7.157, 9.586, 12.162], [2.908, 7.663, 16.986], [9.738, 2.814, 21.497], [1.008, 8.723, 19.085], [9.739, 3.909, 20.412], [8.418, 3.576, 19.676], [4.885, 8.83, 13.28], [2.979, 8.022, 20.9], [8.763, 9.397, 14.14]]}, "structure_after_r2SCAN": {"cell_angstrom": [10.5, 10.5, 30.0], "elements": "Si O O Si O O Si O O O O O O O O O O O Si Si O Si O O O O Si Si O O Si O O Si Si O Si O Si Si O O O O Si Si O O O O O O O Si Si O O O Si Si Si O O Si O O O Si O O O Si O O O O Hf O O O O Hf O O O O Hf O O O O O O Hf O Hf O O Hf O O O O Hf Hf Hf Hf Hf O Hf Hf Hf Hf O Hf Hf Hf O Hf O O O O Hf O Hf O O O O O O O O O O Hf O O Hf O Hf O O P O O P P O O P O P O O O O O O O P P O O O O P O O O O", "tags": "0010011010001101100100001001101110110010011110000110110111001001011101011112112111121122221212222122122211212111212211221112211122121222112221121111111111111111111111111111", "positions_angstrom": [[9.808, 4.388, 5.902], [6.827, 3.411, 7.695], [9.796, 6.212, 11.726], [0.954, 9.727, 6.349], [6.502, 7.398, 5.353], [6.227, 4.655, 9.922], [3.033, 4.53, 9.135], [2.878, 5.903, 8.258], [8.521, 7.405, 9.701], [0.759, 0.532, 5.363], [5.803, 4.938, 5.905], [9.678, 7.114, 7.357], [5.776, 5.832, 12.14], [3.334, 2.162, 11.242], [9.866, 4.404, 7.516], [3.112, 8.43, 9.075], [0.896, 0.828, 10.392], [4.779, 7.23, 7.19], [6.358, 0.833, 6.337], [10.142, 10.304, 10.591], [8.28, 4.0, 5.507], [10.03, 7.358, 5.794], [0.396, 3.266, 5.409], [7.738, 0.859, 7.236], [8.047, 4.294, 12.279], [0.888, 8.255, 5.668], [6.811, 3.658, 6.099], [9.983, 7.166, 10.416], [5.114, 9.454, 10.396], [4.859, 0.7, 7.053], [0.085, 4.648, 8.974], [4.979, 6.891, 9.746], [5.551, 3.299, 12.393], [3.263, 0.778, 7.487], [5.822, 3.417, 8.972], [3.638, 4.917, 10.622], [3.914, 7.117, 8.533], [10.159, 9.804, 7.371], [4.965, 2.13, 11.442], [6.037, 6.415, 6.548], [4.265, 3.652, 8.514], [0.178, 3.735, 12.516], [5.752, 2.142, 9.998], [1.55, 3.892, 9.074], [5.14, 5.601, 10.674], [0.844, 1.93, 6.214], [7.196, 6.24, 7.707], [6.655, 10.052, 5.356], [10.175, 5.834, 5.227], [2.807, 10.064, 11.368], [0.364, 6.213, 9.415], [2.39, 1.992, 6.777], [1.201, 7.878, 14.985], [3.566, 9.703, 9.961], [7.415, 8.677, 5.75], [10.531, 8.701, 10.592], [9.621, 4.082, 10.159], [3.358, 0.569, 9.085], [9.21, 0.554, 7.883], [8.287, 7.394, 8.125], [2.127, 1.066, 11.449], [6.299, 2.237, 5.492], [8.869, 8.301, 5.106], [5.721, 9.783, 11.844], [10.222, 1.77, 7.414], [9.529, 0.184, 12.042], [5.251, 0.764, 12.252], [6.541, 4.537, 12.791], [7.6, 8.695, 7.392], [9.065, 0.255, 9.459], [2.43, 9.941, 7.017], [9.531, 4.588, 11.721], [5.194, 7.741, 18.466], [6.531, 5.1, 16.835], [6.524, 5.39, 20.816], [6.575, 8.983, 24.504], [6.124, 9.337, 19.156], [6.513, 8.047, 20.655], [3.077, 8.986, 24.506], [6.372, 2.697, 19.889], [10.08, 2.161, 14.45], [6.786, 4.552, 18.989], [6.694, 0.241, 20.776], [4.822, 6.58, 22.502], [10.019, 7.893, 20.55], [2.973, 0.304, 20.885], [4.82, 2.582, 24.078], [10.073, 6.544, 24.463], [1.324, 9.305, 22.693], [3.073, 3.731, 24.516], [1.844, 3.364, 14.318], [6.571, 1.289, 24.449], [4.724, 5.254, 18.708], [3.074, 10.42, 22.973], [1.316, 1.334, 22.493], [6.576, 10.42, 22.976], [4.819, 1.33, 22.492], [0.77, 3.507, 19.248], [10.075, 10.424, 22.979], [10.075, 8.988, 24.511], [8.696, 0.956, 18.561], [4.824, 9.303, 22.687], [8.324, 1.333, 22.497], [4.825, 7.836, 24.083], [1.369, 1.406, 20.418], [8.306, 7.036, 20.473], [1.321, 2.582, 24.083], [4.844, 6.469, 16.813], [6.568, 3.731, 24.506], [1.432, 7.278, 20.287], [8.323, 1.557, 20.446], [6.728, 1.41, 15.126], [8.326, 7.836, 24.084], [4.91, 0.32, 18.808], [6.572, 5.171, 22.982], [3.072, 5.172, 22.988], [4.722, 1.498, 20.352], [10.052, 0.36, 20.821], [1.324, 7.838, 24.088], [10.072, 1.292, 24.454], [4.969, 2.269, 15.189], [5.494, 7.657, 15.27], [1.958, 9.779, 16.547], [10.074, 5.174, 22.989], [8.327, 6.582, 22.501], [3.417, 3.399, 15.559], [7.889, 9.147, 18.193], [8.039, 6.047, 18.835], [8.324, 4.056, 22.696], [8.328, 9.305, 22.691], [3.097, 2.696, 20.166], [3.074, 6.543, 24.459], [3.187, 5.376, 20.878], [3.07, 1.289, 24.444], [1.323, 4.058, 22.701], [6.577, 6.54, 24.454], [2.748, 4.39, 19.033], [10.001, 5.253, 20.72], [4.819, 4.053, 22.691], [8.322, 2.585, 24.083], [10.071, 3.733, 24.515], [4.719, 6.742, 20.38], [3.973, 5.221, 15.619], [1.32, 6.585, 22.505], [1.061, 9.87, 17.829], [2.977, 3.283, 17.408], [1.647, 6.004, 18.845], [2.331, 8.412, 15.71], [7.505, 4.558, 15.681], [5.657, 10.138, 15.072], [7.939, 0.29, 16.32], [5.0, 8.898, 14.563], [1.269, 0.724, 18.459], [8.646, 10.327, 17.551], [8.762, 5.267, 15.533], [3.44, 9.062, 14.713], [1.394, 1.507, 12.818], [7.653, 1.067, 13.398], [10.088, 9.84, 17.194], [7.552, 3.042, 16.002], [6.549, 4.674, 14.398], [0.656, 2.681, 13.619], [8.321, 10.238, 12.929], [7.327, 9.693, 11.785], [3.143, 7.593, 16.695], [10.046, 2.784, 21.135], [1.268, 8.72, 18.731], [10.028, 3.875, 20.05], [8.7, 3.533, 19.337], [5.189, 8.76, 13.023], [3.265, 8.014, 20.553], [8.594, 9.237, 13.945]]}, "run_times": ["melt and quench of 2 cells with the learned potential PET-MAD, 64 runs (172 atoms): 2,562 to 6,478 s each on 4 vCPUs (AMD EPYC, Intel Xeon).", "r²SCAN relaxation, 127 runs (172 atoms): 106 to 929 s each on 16 vCPUs (AMD EPYC, Intel Xeon).", "HSE06 single point, 4 runs (172 atoms): 365 to 768 s each on 16 vCPUs (AMD EPYC, Intel Xeon)."]}